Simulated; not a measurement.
{"formula": "Ca3Ag2AuIn3", "space_group": "P-62m", "property": "plasma frequency and Fermi velocity", "method": {"name": "r²SCAN", "program": "The DFT code and BoltzTraP2 26.3.1", "known_error": "In our tests on 28 metals, its plasma frequencies missed the measured ones by 13% in the median and were mostly too high, most of all in the magnets Fe and FeSn, at 1.7 and 2.6 times the measured."}, "notes": ["BoltzTraP2 interpolated the bands from 228 irreducible k-points. The sums over the Fermi surface are at 300 K, without spin–orbit coupling. The plasma frequency is Drude's, unscreened. All electrons are taken to have one mean free path λ, which isn't calculated. Correlations that make electrons heavier are left out."], "structure": {"cell": {"a": 7.822, "c": 4.115}, "sites": [["Ca", "3f", 0.4013, 0, 0], ["Ag", "2d", "1/3", "2/3", 0.5], ["Au", "1a", 0, 0, 0], ["In", "3g", 0.7432, 0, 0.5]], "relaxed_in": "r²SCAN", "starting_structure": "a calculated one from the Open Quantum Materials Database"}, "values": {"plasma_frequency_eV": 4.38, "rms_fermi_velocity_1e5_m_per_s": 5.77, "resistivity_times_mean_free_path_1e-16_ohm_m2": 16.4, "lowest_plasma_frequency_eV": 3.94, "highest_plasma_frequency_eV": 5.15, "resistivity_times_mean_free_path_along_best_axis_1e-16_ohm_m2": 12.5, "resistivity_times_mean_free_path_along_worst_axis_1e-16_ohm_m2": 19.4}, "ground_state": {"method": "r²SCAN", "program": "dft", "energy_above_hull_meV_per_atom": 27, "magnetic_order": "none"}, "notes_on_the_results": {"notes": ["The plasma frequency is 3.94 eV in the ab plane and 5.15 along c, with a root mean square of 4.38. On their own k-mesh, these sums have 0.53 states per eV and atom at the Fermi level.", "The resistivity times λ is 19.4 × 10⁻¹⁶ Ω m² in the ab plane and 12.5 along c, with a harmonic mean of 16.4."]}, "run_times": {"this_property": ["r²SCAN single point with band energies (9 atoms, 250 k-points, bands at 42 k-points): 27 s on 4 vCPUs (AMD EPYC).", "r²SCAN single point with band energies, 4 runs (9 atoms, 250 k-points): from 13 s (bands at 228 k-points) to 24 s (bands at 320 k-points) on 16 vCPUs (AMD EPYC), summing to 77 s.", "BoltzTraP2, band interpolation and Boltzmann transport, 3 runs (9 atoms, 6 bands): from 9 s (42 irreducible k-points) to 10 s (228 irreducible k-points) on 4 vCPUs (AMD EPYC), summing to 29 s.", "Together these used 24 vCPU-minutes."]}}